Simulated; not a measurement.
{"formula": "HfRh2Sn2", "space_group": "Pmmn", "property": "plasma frequency and Fermi velocity", "method": {"name": "r²SCAN", "program": "The DFT code and BoltzTraP2 26.3.1", "known_error": "In our tests on 28 metals, its plasma frequencies missed the measured ones by 13% in the median and were mostly too high, most of all in the magnets Fe and FeSn, at 1.7 and 2.6 times the measured."}, "notes": ["BoltzTraP2 interpolated the bands from 3262 irreducible k-points. The sums over the Fermi surface are at 300 K, without spin–orbit coupling. The plasma frequency is Drude's, unscreened. All electrons are taken to have one mean free path λ, which isn't calculated. Correlations that make electrons heavier are left out."], "values": {"plasma_frequency_eV": 3.76, "rms_fermi_velocity_1e5_m_per_s": 5.1, "resistivity_times_mean_free_path_1e-16_ohm_m2": 18.7, "lowest_plasma_frequency_eV": 1.81, "highest_plasma_frequency_eV": 4.51, "resistivity_times_mean_free_path_along_best_axis_1e-16_ohm_m2": 13.1, "resistivity_times_mean_free_path_along_worst_axis_1e-16_ohm_m2": 94.4}, "structure": {"origin_choice": 2, "cell": {"a": 4.481, "b": 4.524, "c": 9.566}, "sites": [["Hf", "2a", 0.25, 0.25, 0.1719], ["Rh", "2b", 0.25, 0.75, 0.3255], ["Rh", "2b", 0.25, 0.75, 0.9928], ["Sn", "2a", 0.25, 0.25, 0.4977], ["Sn", "2a", 0.25, 0.25, 0.8273]], "relaxed_in": "r²SCAN", "starting_structure": "a calculated one from the Alexandria database"}, "ground_state": {"method": "r²SCAN", "program": "dft", "energy_above_hull_meV_per_atom": 21, "magnetic_order": "none"}, "notes_on_the_results": {"notes": ["The plasma frequency is 4.51 eV along b, 4.32 along a and 1.81 along c, with a root mean square of 3.76. On their own k-mesh, these sums have 0.40 states per eV and atom at the Fermi level.", "The resistivity times λ is 13.1 × 10⁻¹⁶ Ω m² along a, 13.6 along b and 94.4 along c, with a harmonic mean of 18.7."]}, "run_times": {"this_property": ["r²SCAN single point with band energies, 11 runs (10 atoms, 216 k-points): from 11 s (bands at 82 k-points) to 43 s (bands at 1,265 k-points) on 16 vCPUs (AMD EPYC), summing to 5.1 min.", "BoltzTraP2, band interpolation and Boltzmann transport, 4 runs (10 atoms, 5 bands): from 5 s (82 irreducible k-points) to 15 s (1,265 irreducible k-points) on 4 vCPUs (AMD EPYC), summing to 32 s.", "BoltzTraP2, band interpolation and Boltzmann transport (10 atoms, 5 bands, 3,262 irreducible k-points): 46 s on 32 vCPUs (AMD EPYC).", "Together these used 1.8 vCPU-hours."]}}